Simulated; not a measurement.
{"formula": "C15H15NO8", "space_group": "P-1", "property": "point defect", "of": {"defect": "C vacancy", "site_is_one_of": [["C", "2i", 0.0392, 0.0692, 0.2931], ["C", "2i", 0.0874, 0.9782, 0.1975], ["C", "2i", 0.1071, 0.752, 0.888], ["C", "2i", 0.1365, 0.6329, 0.9923], ["C", "2i", 0.144, 0.5341, 0.656], ["C", "2i", 0.1679, 0.8227, 0.6895], ["C", "2i", 0.171, 0.4119, 0.5912], ["C", "2i", 0.2009, 0.6928, 0.6156], ["C", "2i", 0.2184, 0.7198, 0.7949], ["C", "2i", 0.2546, 0.4504, 0.4848], ["C", "2i", 0.2828, 0.7288, 0.5079], ["C", "2i", 0.2948, 0.8836, 0.1625], ["C", "2i", 0.31, 0.6078, 0.4416], ["C", "2i", 0.3314, 0.3818, 0.0843], ["C", "2i", 0.3964, 0.1269, 0.8454]]}, "method": {"name": "HSE06 supercell at one k-point, with the atoms held where r²SCAN+rVV10 left them after a search in PBEsol, and corrected for its size", "program": "VASP 6.6.1, with our DFT code for the band gap and the permittivities, and pydefect 0.10.1 for the correction"}, "notes": ["VASP then ran HSE06 on one of the defect's structures and on the perfect cell, with the atoms held. Those are the states that were stable in r²SCAN or might become so, and the hybrid hasn't tested any other charge. The valence-band top is the perfect cell's highest level, moved by r²SCAN's step from its k-point to the true top, and the gap of 3.3 eV is HSE06's by our DFT code.", "Only the nearest neighbours are listed, so longer bonds may be left out.", "The remaining notes are on the crystal's structure and ground state.", "In a crystal of molecules, the gap in r²SCAN+rVV10 was typically 35 to 45% narrower than by G₀W₀ in our tests."], "caution": "Some of these results are doubtful; see the notes after them.", "structure": {"cell": {"a": 7.743, "b": 7.926, "c": 13.184, "alpha": 75.27, "beta": 75.21, "gamma": 70.94}, "sites": [["C", "2i", 0.0392, 0.0692, 0.2931], ["C", "2i", 0.0874, 0.9782, 0.1975], ["C", "2i", 0.1071, 0.752, 0.888], ["C", "2i", 0.1365, 0.6329, 0.9923], ["C", "2i", 0.144, 0.5341, 0.656], ["C", "2i", 0.1679, 0.8227, 0.6895], ["C", "2i", 0.171, 0.4119, 0.5912], ["C", "2i", 0.2009, 0.6928, 0.6156], ["C", "2i", 0.2184, 0.7198, 0.7949], ["C", "2i", 0.2546, 0.4504, 0.4848], ["C", "2i", 0.2828, 0.7288, 0.5079], ["C", "2i", 0.2948, 0.8836, 0.1625], ["C", "2i", 0.31, 0.6078, 0.4416], ["C", "2i", 0.3314, 0.3818, 0.0843], ["C", "2i", 0.3964, 0.1269, 0.8454], ["H", "2i", 0.0203, 0.7892, 0.1594], ["H", "2i", 0.0704, 0.9664, 0.3637], ["H", "2i", 0.0786, 0.5055, 0.7394], ["H", "2i", 0.1262, 0.1598, 0.2794], ["H", "2i", 0.1284, 0.2889, 0.6227], ["H", "2i", 0.2239, 0.3116, 0.1141], ["H", "2i", 0.253, 0.9169, 0.6521], ["H", "2i", 0.3259, 0.8522, 0.4758], ["H", "2i", 0.3444, 0.6086, 0.7965], ["H", "2i", 0.3328, 0.4572, 0.1422], ["H", "2i", 0.3252, 0.0688, 0.8082], ["H", "2i", 0.3762, 0.6321, 0.3585], ["H", "2i", 0.356, 0.2746, 0.8244], ["H", "2i", 0.3665, 0.0867, 0.9321], ["H", "2i", 0.4665, 0.2875, 0.0635], ["O", "2i", 0.0198, 0.649, 0.0742], ["O", "2i", 0.0164, 0.1422, 0.7825], ["O", "2i", 0.0535, 0.111, 0.101], ["O", "2i", 0.2399, 0.1785, 0.4592], ["O", "2i", 0.2967, 0.5052, 0.9857], ["O", "2i", 0.3447, 0.7684, 0.108], ["O", "2i", 0.3636, 0.3502, 0.3243], ["O", "2i", 0.4069, 0.9457, 0.1948], ["N", "2i", 0.288, 0.3178, 0.4182]], "relaxed_in": "r²SCAN+rVV10", "starting_structure": "a measured one from the Crystallography Open Database"}, "values": {"host_band_gap_eV": 3.27, "stable_charges": [0], "transition_levels": []}, "ground_state": {"method": "r²SCAN+rVV10", "program": "our DFT code", "energy_above_hull_meV_per_atom": 325, "magnetic_order": "none"}, "notes_on_the_results": {"notes": ["Charges from +2 to −2 were calculated, in a supercell of 156 atoms whose images lie 9.1 Å apart. There, at one mean-value k-point, away from Γ, VASP relaxed 15 defect structures with PBEsol, and then, with r²SCAN+rVV10, the best at each charge that the defect held. A relaxation stops, often at its first step in the second functional, once it is predicted to gain under 4 meV more in the first or 8 meV in the second, and that gain is counted. One that runs out of steps may have up to 50 meV left. The size correction (after Kumagai and Oba) uses a static permittivity of 2.9 to 3.7 by axis. Of the 15 sites that C has, only three were calculated.", "The defect is neutral at every Fermi level, with no level found in the gap. No positive state was found to be stable in the gap. No negative state was found to be stable in the gap.", "Counting from the valence-band top, the study from r²SCAN+rVV10's energies, in the same gap, has no level in the gap.", "At a charge of 0, one H atom nearby moves 1.5 Å, into the empty site, and then has 1 H at 0.75 Å, while 2 other H atoms move 1.2 to 1.3 Å, and 4 atoms have between them formed 1 H–H bond of 0.75 Å and 1 H–O bond of 0.98 Å.", "It didn't settle on every site, so a lower one may have been missed.", "HSE06 often makes so wide a gap too narrow, by a few tenths of an eV or, in the widest, by over 2 eV, so levels may lie further from one edge or both than is given, and one just inside the true gap may be missed."], "on_the_method": {"known_error": "This sort of defect wasn't checked systematically, but donors' levels deeper than 0.1 eV were 0.3 eV from measured ones on average, and anion vacancies' 0.5 eV."}}, "run_times": {"this_property": ["Our DFT code, r²SCAN single point, 2 runs (78 atoms): 13 s (18 k-points) and 26 s (75 k-points) on 16 vCPUs.", "Our DFT code, r²SCAN single point with band energies, 3 runs (78 atoms): from 31 s (18 k-points, bands at 60 k-points) to 48 s (18 k-points, bands at 96 k-points) on 16 vCPUs (Intel Xeon), summing to 2.0 min.", "Our DFT code, HSE06 single point with band energies (78 atoms, 12 k-points, bands at 3 k-points): 6.3 min on 32 vCPUs (Intel Xeon).", "Our DFT code, r²SCAN DFPT Γ-point phonons, permittivity and Born charges with their ground state (78 atoms, 24 k-points, further k-points of its own for the field's response): 11 min on 16 vCPUs (Intel Xeon).", "pydefect, finite-size charge corrections, 13 runs: 2 to 3 s each on 4 vCPUs, summing to 28 s.", "Its runs, timed or not, include those on the perfect crystal, and the semilocal search for the defect's structures."]}}